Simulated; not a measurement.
{"film": "amorphous SiOₓ with x = 1.75", "guest": "Mn", "method": "Plane-wave PAW DFT in our DFT code, at Γ, in fixed periodic cells with one added atom of the guest. Many starts were proposed by a learned potential, and r²SCAN found every structure here, with a cutoff of 330 eV, coarse grids and a held total spin. Energies are single points at those structures, with a free spin and the program's search for lower electronic states, in r²SCAN, r²SCAN+rVV10 and PBEsol at 570 eV, and in HSE06 and DD-PBE0 at 510 eV. (The cutoffs are smooth, and the program's warnings quote their upper ends, 10% higher.) Another method may prefer another site, spin or path than r²SCAN's. DD-PBE0 is PBE0 with 1/ε∞ of exact exchange, here 0.43. A full shell with a wide gap was tested for a magnetic state only in r²SCAN. There is no spin–orbit coupling, and no thermal or zero-point term. A cell's highest filled and lowest empty Kohn–Sham levels are given where they lie at the guest, shifted for its images, which can put them outside the gap.", "cells": "The film is modelled by 5 periodic cells, with no surface, which were chosen from 12 for a low energy and a wide gap. Each was built from chosen groups, with no dangling bond, by Wooten, Winer and Weaire's bond switching on our own rough springs, at a chosen 2.2 g/cm³, so its chemistry is assumed, and a deposited film has more defects. The learned potential PET-MAD-S 1.6 then relaxed each, with or without a brief anneal, and kept whichever of 30 or more local disturbances lowered it, and r²SCAN+rVV10 relaxed it to zero stress. This record uses 2 of them.", "check_against_measurements": "We found no measured energy of solution or charge level to check these against. Ten ions' bonds in silica, two silicate glasses and As₂Se₃ were a mean of 3.7% from those in X-ray absorption, and mostly too long, which missed our mark of 3%. The measured ions have compensating charges nearby, which these lack, and six are in a glass of another composition.", "known_errors": "Cells scatter by a median 0.14 eV, and in 10 trials another seed's first search moved the stablest energy by a mean of 0.15 eV (each about 6% of a typical one), and at worst by 0.65 eV. In cells four times as large, 9 energies at charge +1 moved by a mean of 0.02 eV (about 1%), 16 at +2 by 0.10 eV (2%), and 10 at higher charges by 0.25 eV (5%), and at worst by 0.53 eV. About a tenth of charged sites have a potential that is centred away from the guest, and can be further off. VASP's r²SCAN, at the same structures, differed from 21 energies of solution by a mean of 0.04 eV (1.5%). A search twice as hard found a site over 0.1 eV lower for 16 of 81 charges, and ended that much higher for 3. Real films have rarer and deeper sites, and other defects, than a few small cells do, and their density may differ.", "film_alone": {"atoms_in_a_cell": {"Si": 40, "O": 70}, "density_g_per_cm3": 2.28, "r²SCAN_permittivity_at_Γ_as_a_median_of_three_cells": {"static": 4.16, "optical": 2.35}, "gap_at_Γ_eV": {"r²SCAN": 4.88, "r²SCAN+rVV10": 4.83, "PBEsol": 4.38, "HSE06": 5.78, "DD-PBE0": 8.06}}, "definitions": "An energy of solution is that of moving one atom from its own crystal (Mn started in its antiferromagnetic tetragonal (γ) form, which in r²SCAN and r²SCAN+rVV10 slides to bcc, relaxed in each semilocal method on a dense mesh), or from the vacuum, to the lowest site found in a cell. Any electrons go to or from the middle of that method's gap. A real contact sets another Fermi level, and each eV higher adds the charge × 1 eV, so a negative energy needn't mean that the metal dissolves. A charge is the whole cell's, and needn't be the guest's oxidation state. Its images are corrected by Kumagai and Oba's scheme. Charges from 0 to +3 were tried. A learned potential relaxed over 100 starts in a cell, in its voids and its bonds, and at each charge r²SCAN relaxed the lowest few and some others. The guest replaces no atom, so a slow reaction with the film could end lower. A charge has values only if r²SCAN leaves no loose electron, hole or spin in the film in at least half of the cells, though the film's own bonds may take up or give a pair of electrons. A level under 0 or over the gap lies in a band. Two of the film's atoms count as bonded up to 0.33 Å over their covalent radii's sum, unless both are Si, Ge, B or P and they share two or more N, O or C neighbours. A bond is listed as broken or made only if their distance also changes by over 0.5 Å, and a metal's contacts with metals, Si or Ge aren't listed.", "stablest_charge_at_mid-gap": {"r²SCAN": "0", "r²SCAN+rVV10": "0", "PBEsol": "0", "HSE06": "0", "DD-PBE0": "0"}, "references'_moments_μB": {"the_free_atom": 5.0, "an_atom_of_its_crystal": {"r²SCAN": 3.7, "r²SCAN+rVV10": 3.7, "PBEsol": 0.9}}, "mean_charge_levels_over_the_valence_edge_eV": {"r²SCAN": {"+2/+1": 1.74, "+1/0": 2.14}, "r²SCAN+rVV10": {"+2/+1": 1.73, "+1/0": 2.14}, "PBEsol": {"+2/+1": 1.53, "+1/0": 1.76}, "HSE06": {"+2/+1": 2.41, "+1/0": 2.71}, "DD-PBE0": {"+2/+1": 3.83, "+1/0": 4.02}}, "methods_agree_on": {"the_stablest_charge": true, "the_sign_from_its_crystal": true, "the_sign_from_the_free_atom": true}, "by_charge": {"+1": {"mean_from_its_crystal_eV": {"r²SCAN": 2.59, "r²SCAN+rVV10": 2.5, "PBEsol": 3.72}, "mean_from_the_free_atom_eV": {"r²SCAN": -0.63, "r²SCAN+rVV10": -0.96, "PBEsol": -0.83, "HSE06": -0.19, "DD-PBE0": -0.23}, "r²SCAN_lowest_sites": {"cell 1": {"charge_correction_in_that_eV": 0.41, "film's_bonds_changed": "none", "cell's_moment_μB": 4.0, "guest's_Hirshfeld_moment_μB": 4.13, "highest_filled_level": {"over_the_film's_valence_edge_eV": 1.78, "share_on_the_guest": 0.54}, "lowest_empty_level": {"over_the_film's_valence_edge_eV": 3.28, "share_on_the_guest": 0.8}}, "cell 2": {"from_its_crystal_eV": 2.59, "charge_correction_in_that_eV": 0.43, "film's_bonds_changed": "none", "neighbours_Å": "O 2.29, O 2.31", "cell's_moment_μB": 6.0, "guest's_Hirshfeld_moment_μB": 5.56, "highest_filled_level": {"over_the_film's_valence_edge_eV": 0.78, "share_on_the_guest": 0.66}, "lowest_empty_level": {"over_the_film's_valence_edge_eV": 2.62, "share_on_the_guest": 0.92}}}}, "+2": {"mean_from_its_crystal_eV": {"r²SCAN": 3.3, "r²SCAN+rVV10": 3.18, "PBEsol": 4.38}, "mean_from_the_free_atom_eV": {"r²SCAN": 0.07, "r²SCAN+rVV10": -0.27, "PBEsol": -0.17, "HSE06": 0.29, "DD-PBE0": -0.03}, "r²SCAN_lowest_sites": {"cell 1": {"charge_correction_in_that_eV": 1.56, "film's_bonds_changed": "none", "neighbours_Å": "O 2.13, O 2.13, O 2.16, O 2.18", "cell's_moment_μB": 5.0, "guest's_Hirshfeld_moment_μB": 4.67, "lowest_empty_level": {"over_the_film's_valence_edge_eV": 1.12, "share_on_the_guest": 0.88}}, "cell 2": {"from_its_crystal_eV": 3.29, "charge_correction_in_that_eV": 1.52, "film's_bonds_changed": "none", "neighbours_Å": "O 2.15, O 2.17, O 2.20, O 2.30, O 2.37, O 2.46", "cell's_moment_μB": 5.0, "guest's_Hirshfeld_moment_μB": 4.62, "lowest_empty_level": {"over_the_film's_valence_edge_eV": 1.32, "share_on_the_guest": 0.86}}}}}, "charges_with_no_value": {"+3": "In r²SCAN a hole lies in the film, or in a new bond between its anions, in most or all of the cells."}, "doubts": ["Some of these results are doubtful; see the notes after them."], "notes_on_the_results": {"doubts": ["No lower charge than the stablest was tried.", "At charge +1, the cells' sites rank quite differently in PBEsol than in r²SCAN, so the mean there is probably too high, and its levels unsure."]}, "run_times": ["the guest's starting places, by geometry alone, 2 runs: 8 to 10 s each on 4 vCPUs (AMD EPYC 9755).", "relaxations with a learned potential, and not DFT, 16 runs (111 atoms): 4 to 28 s each on one shared H100.", "relaxations at each charge, in r²SCAN at the searches' cutoff, in our DFT code, 2 runs (111 atoms): 216 to 239 s each on one H100.", "single points in r²SCAN, then r²SCAN+rVV10, then PBEsol, with the search for lower states, in our DFT code, 8 runs (110 to 111 atoms): 52 to 279 s each on 8 vCPUs (AMD EPYC, AMD EPYC 9755).", "single points in HSE06, then DD-PBE0, with the search for lower states, in our DFT code, 2 runs (110 atoms): 16 to 18 s each on one H200.", "single points in HSE06, then DD-PBE0, with the search for lower states, in our DFT code, 6 runs (111 atoms): 27 to 38 s each on one H100.", "relaxations of the film with the guest taken out, in r²SCAN at the searches' cutoff, in our DFT code, 2 runs (110 atoms): 195 to 246 s each on 4 vCPUs (AMD EPYC 9755).", "the free atom in r²SCAN, in our DFT code (1 atoms): 28 s on 8 vCPUs (AMD EPYC).", "the free atom in r²SCAN+rVV10, in our DFT code (1 atoms): 37 s on 8 vCPUs (AMD EPYC).", "the free atom in PBEsol, in our DFT code (1 atoms): 21 s on 8 vCPUs (AMD EPYC).", "the free atom in HSE06, in our DFT code (1 atoms): 31 s on 8 vCPUs (AMD EPYC).", "the free atom in DD-PBE0, in our DFT code (1 atoms): 70 s on 8 vCPUs (AMD EPYC 9755).", "the guest's own crystal, relaxed in r²SCAN, in our DFT code (2 atoms): 22 s on 8 vCPUs (AMD EPYC).", "the guest's own crystal, relaxed in r²SCAN+rVV10, in our DFT code (2 atoms): 30 s on 8 vCPUs (AMD EPYC).", "the guest's own crystal, relaxed in PBEsol, in our DFT code (2 atoms): 14 s on 8 vCPUs (AMD EPYC)."]}